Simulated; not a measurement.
{"material": "amorphous Sn₆₆Si₂₇Zn₇ oxide", "nominal_atomic_percent": {"O": 65.87, "Si": 9.22, "Sn": 22.53, "Zn": 2.39}, "how_its_cells_were_made": "The learned potential PET-MAD-S 1.6 cooled 6 melts of about 98 atoms (starting temperature 3700 to 4100 K) at 81 to 90 K/ps, with its pressure corrected to DFT's, to 45% of their starting temperature, and then to 300 K in a few ps. VASP, in r²SCAN+rVV10 without spin, then relaxed each glass's atoms and volume at 0 K. Springs kept the hot anions from pairing. So fast a quench leaves more disorder than a real glass has, and the composition may really crystallise or unmix.", "cell": "Number 5 of 6. One cell's values scatter about the glass's.", "atoms_in_the_cell": {"O": 64, "Si": 9, "Sn": 22, "Zn": 2}, "structure": {"method": "A learned potential's quench, last relaxed in r²SCAN+rVV10 by our DFT code.", "cubic_cell_side_angstrom": 10.77, "positions_angstrom": {"O": [[7.31, 7.06, 9.1], [3.57, 6.65, 9.21], [9.49, 3.15, 9.9], [6.1, 2.9, 1.78], [0.78, 3.93, 0.99], [9.53, 0.19, 9.51], [9.12, 7.89, 0.74], [0.9, 0.75, 8.11], [10.45, 3.68, 3.58], [9.83, 7.64, 6.84], [0.38, 6.68, 10.37], [3.5, 6.46, 6.12], [0.85, 6.17, 5.39], [3.78, 6.31, 2.82], [0.58, 7.11, 2.16], [7.81, 7.87, 5.1], [4.9, 4.62, 7.77], [9.4, 5.38, 8.57], [9.62, 1.3, 3.99], [5.05, 9.33, 9.46], [1.97, 3.34, 9.28], [6.65, 1.93, 5.63], [3.86, 1.69, 7.58], [10.63, 9.92, 5.73], [4.3, 3.9, 3.9], [9.51, 6.17, 3.9], [1.69, 8.47, 4.73], [2.97, 0.02, 9.82], [3.04, 9.27, 7.13], [3.42, 4.17, 1.29], [7.5, 3.81, 4.26], [3.97, 8.84, 1.83], [0.8, 2.21, 5.77], [1.3, 1.2, 2.87], [0.41, 9.08, 8.65], [2.59, 0.12, 5.12], [7.74, 5.71, 6.51], [1.14, 5.51, 8.22], [7.55, 10.45, 4.78], [7.25, 2.32, 10.48], [9.08, 1.29, 7.05], [6.77, 8.88, 2.86], [7.2, 4.7, 10.65], [4.21, 8.55, 4.88], [7.57, 3.42, 7.88], [2.39, 3.94, 6.49], [9.6, 3.92, 6.28], [6.04, 0.34, 0.5], [8.02, 9.58, 7.63], [5.69, 7.64, 7.11], [0.94, 1.47, 0.33], [4.73, 2.68, 10.14], [9.48, 8.99, 3.56], [5.86, 7.28, 0.46], [5.68, 6.5, 4.63], [8.78, 2.65, 1.62], [1.92, 4.8, 3.47], [9.31, 5.07, 0.9], [0.7, 9.23, 0.65], [6.29, 1.08, 8.38], [6.99, 6.18, 2.43], [5.3, 0.84, 3.87], [3.94, 1.38, 1.27], [5.37, 10.37, 6.32]], "Si": [[5.72, 1.93, 0.54], [10.75, 7.8, 0.76], [8.32, 3.57, 0.32], [6.14, 0.38, 5.19], [4.84, 7.3, 5.76], [2.88, 9.35, 5.51], [8.58, 4.64, 7.42], [7.91, 9.1, 3.96], [3.43, 4.7, 2.78]], "Sn": [[0.87, 10.57, 9.96], [7.58, 5.86, 4.34], [8.24, 1.56, 8.9], [10.7, 5.28, 2.4], [3.07, 5.4, 7.77], [7.76, 6.49, 0.46], [10.6, 2.16, 2.03], [7.81, 7.7, 7.21], [8.64, 2.33, 5.35], [5.82, 2.73, 3.68], [1.95, 2.24, 7.49], [10.46, 7.84, 4.92], [9.9, 10.19, 7.56], [5.5, 2.88, 8.28], [5.36, 7.53, 2.43], [4.36, 10.52, 8.02], [2.7, 2.61, 0.29], [4.28, 10.23, 0.55], [0.78, 4.2, 5.23], [5.35, 7.37, 9.27], [0.14, 4.68, 9.86], [0.7, 0.55, 4.6]], "Zn": [[0.3, 7.23, 8.35], [2.47, 6.73, 4.29]]}}, "density": {"method": "The volume that VASP's r²SCAN+rVV10 gave after the learned potential's quench.", "known_error": "It was 4% from the measured density (root mean square) in 45 oxide glasses and dense films.", "g_per_cm3": 5.34}, "thermal_conductivity": {"method": "Calculated by the harmonic theory of Allen and Feldman, in r²SCAN+rVV10 without spin, by our plane-wave PAW DFT code. That relaxed the cell's atoms again at its volume, to 0.003 eV/Å, and found its force constants by perturbation theory, at 500 eV and Γ. They were interpolated to 4×4×4 wavevectors, with the long-ranged forces of the Born charges. A mode's diffusivity sums its couplings to the others by the heat flux, and we gave that sum's delta function a Gaussian's standard deviation of 1.3 meV, which is four spacings of the lower half of the modes. The modes have Bose–Einstein statistics, and the structure is frozen at every temperature. Anharmonicity, the long free paths of sound waves, any electrons' heat and a film's interfaces are left out.", "known_error": "It usually reads low, and it failed its check on films. For about 55 bulk oxide glasses at room temperature, it gave a median 0.8 of the measured value, and 0.65 to 1.1 for eight in ten. About a quarter of those were measured as diffusivities, which we multiplied by our own heat capacities. For 19 oxide and nitride films the median was 0.8 too, but that range was 0.5 to 1.6, and it predicted the changes between one laboratory's films no better than assuming none. In–Zn and In–Ga–Zn oxides read 0.45 to 0.75, and no oxide of Hf or Zr could be checked. Other temperatures are nearly unchecked, and the cold values can be much lower still, as Si₃N₄'s was at 100 K.", "at_300_k_w_per_m_k": 0.645, "along_x_y_and_z_at_300_k_w_per_m_k": [0.667, 0.665, 0.604], "by_temperature_w_per_m_k": {"100 K": 0.36, "150 K": 0.474, "200 K": 0.552, "250 K": 0.606, "300 K": 0.645, "400 K": 0.695, "500 K": 0.723, "600 K": 0.74}}, "dielectric_response": {"method": "Perturbation theory in r²SCAN+rVV10 by our DFT code, on a shifted 2×2×2 mesh, with the ions' part from the harmonic modes at Γ. One soft mode can dominate that part in a cell.", "known_error": "These weren't themselves checked against measurements. In 356 oxide cells both constants were a median 2% above those of a method in VASP, whose static constant erred by about 25% against measured oxides. That one was 1.6 to 1.8 times too high for five of nine films with much La or Zr, and only 0.4 to 0.6 of the four highest measured constants, those of Nb₂O₅, SrTa₂O₆, LaLuO₃ and a bismuth borate.", "electronic_dielectric_constant": 3.63, "static_dielectric_constant": 12.1, "mean_born_charges_e": {"O": -1.92, "Si": 3.41, "Sn": 3.99, "Zn": 2.25}}, "run_times": ["r²SCAN+rVV10 relaxation, perturbation theory with a field and Allen–Feldman sums in our DFT code (97 atoms): 511 s on 16 vCPUs (AMD EPYC)."]}